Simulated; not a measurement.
{"formula": "CaNiGe2", "space_group": "Cmcm", "property": "pair of antisites", "of": {"defect": "Ge and Ni on each other's sites", "charge": 0}, "method": {"name": "r²SCAN supercell, relaxed in a fixed cell", "program": "dft", "known_error": "It wasn't checked against measurement; in our tests larger cells changed it by up to 0.52 eV, and may change it by more where the two atoms aren't neighbours or leave their sites."}, "notes": ["Two nearby atoms of unlike elements, from among Ca, Ge and Ni, were exchanged in a supercell of 48 atoms that repeats every 9.3 Å, and all atoms were relaxed in the fixed cell.", "An element's sites are numbered in the order in which the structure lists them."], "caution": "The crystal's structure or ground state is in some doubt; see the notes after the results.", "values": {"energy_to_exchange_two_nearby_atoms_eV": 0.75}, "structure": {"cell": {"a": 4.211, "b": 17.066, "c": 4.054}, "sites": [["Ca", "4c", 0, 0.1083, 0.25], ["Ni", "4c", 0, 0.3211, 0.25], ["Ge", "4c", 0, 0.457, 0.25], ["Ge", "4c", 0, 0.7505, 0.25]], "relaxed_in": "r²SCAN", "starting_structure": "a calculated one from the Materials Project"}, "ground_state": {"method": "r²SCAN", "program": "dft", "energy_above_hull_meV_per_atom": 0, "magnetic_order": "none"}, "notes_on_the_results": {"notes": ["The cheapest pair that stays exchanged is Ge1–Ni (2.32 Å), whose exchange takes 0.75 eV.", "The mean distance to the atoms that were nearest to each site goes from 2.44 to 2.28 Å with Ni on Ge1's site (3 Ge) and from 2.38 to 2.59 Å with Ge on Ni's site (1 Ni and 4 Ge, which end at 2.24 to 2.72 Å).", "A learned potential (PET-OMat) gave DFT its first guesses, and found no other low minimum by pushing the atoms around this pair, leaving aside any in which it goes back. Also relaxed: Ge2–Ni (2.37 Å), 0.86 eV higher; Ge2–Ni (2.43 Å), 0.91 eV higher. That comparison is only on the relaxation's coarser k-points. Ca–Ni (3.16 Å) and Ca–Ge1 (3.33 Å) don't count, since on relaxing one of the two atoms goes back to its own site. Further pairs were relaxed only with that potential, which puts Ca–Ge1 (3.13 Å), Ca–Ge2 (3.15 Å), Ca–Ge2 (3.21 Å) and Ca–Ni (3.63 Å) higher, though it can misrank them.", "The remaining notes are on the crystal's structure and ground state.", "Learned potentials relaxed some other structures of this formula and put them higher, and DFT didn't calculate them, so one may still be lower."]}, "run_times": {"this_property": ["The learned potential PET-OMat, relaxations of a supercell with an antisite pair (48 atoms, 9 defect positions): 46 s on 16 vCPUs (AMD EPYC).", "r²SCAN relaxation in a fixed cell, 6 runs (48 atoms, 3×3×3 k-mesh): from 91 s (4 steps) to 5.6 min (19 steps) on 16 vCPUs (Intel Xeon), summing to 17 min.", "r²SCAN single point, 11 runs (48 atoms): from 79 s (3×3×3 k-mesh, spin-polarised) to 5.7 min (180 k-points) on 16 vCPUs, summing to 37 min.", "r²SCAN single point, 2 runs (8 atoms): 22 s (162 k-points) and 54 s (1,080 k-points) on 4 vCPUs.", "Together these used 15 vCPU-hours.", "Its runs, timed or not, include those on the perfect crystal."]}}